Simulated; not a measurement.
{"formula": "ZrPdAl5", "space_group": "P4/mmm", "property": "Bader charges", "method": {"name": "r²SCAN, with Bader's analysis of the density", "program": "our DFT code", "known_error": "In our tests on over 100 crystals, our DFT code's and VASP's mean charges of an element differed by 0.01 e in the median, and by about 0.3 e at most, in perchlorates, where our DFT code's match a calculation with all the electrons."}, "notes": ["Sites are numbered by element in the order of the structure's list, and are given only where an element's atoms differ by 0.05 e or more.", "A Bader charge is not an oxidation state: in a salt it's usually smaller, and in an alloy it also counts how the atoms share the space.", "Our own script averages the atoms' charges, and gives any maximum of the density on a bond between two like atoms of a non-metal or metalloid to those atoms.", "Electrons between the atoms, as in an electride, count as an atom's unless the density has a maximum there."], "structure": {"cell": {"a": 4.22, "c": 6.731}, "sites": [["Zr", "1a", 0, 0, 0], ["Pd", "1b", 0, 0, 0.5], ["Al", "1c", 0.5, 0.5, 0], ["Al", "4i", 0, 0.5, 0.2923]], "relaxed_in": "r²SCAN", "starting_structure": "a calculated one from the Alexandria database"}, "values": {"mean_charges_e": {"Zr": 0.92, "Pd": -3.7, "Al": 0.56}, "charges_of_unlike_sites_e": {"Al1": -0.21, "Al2": 0.75}, "mean_basin_volumes_Å3": {"Zr": 16.3, "Pd": 33.1, "Al": 14.1}}, "ground_state": {"method": "r²SCAN", "program": "our DFT code", "energy_above_hull_meV_per_atom": 39, "magnetic_order": "none"}, "run_times": {"this_property": ["Our DFT code, r²SCAN single point with Bader charges (7 atoms, 720 k-points): 26 s on 4 vCPUs (AMD EPYC)."]}}